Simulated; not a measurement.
{"title": "Diffusion of Ta through CsCl-type RuSi, by Ru vacancies", "series": ["Guests in CsCl-type RuSi, on the Ru site", "Ta in silicides, on a metal's site"], "method": "Plane-wave PAW DFT in our DFT code, in a neutral periodic cell of the ideal crystal, of fixed size, at 0 K, with no zero-point energy or spin–orbit coupling. The learned potential PET-OMat-S 1.0 proposed starting structures, and gives none of the values. r²SCAN relaxed them with quicker settings: a 2×2×2 k-mesh, a smearing of 0.2 eV, coarser grids, larger cores for a host's late metals, and plane waves that fade out around 390 eV. r²SCAN's energies are single points at those structures, on a 6×6×6 mesh (interpolated from a coarser one) with that cutoff at 450 eV and a search for lower electronic and magnetic states, and are extrapolated from a smearing of 0.1 eV to none. PBEsol, RPBE and optB86b-vdW gave single points on the coarse mesh, with spin only where r²SCAN has moments and with those structures stretched to each one's own lattice, and take r²SCAN's correction for the mesh. Tantalum has 13 valence electrons.", "search": "The potential found 8 forms and tried 36 paths between them. r²SCAN then made 8 relaxations, screened the saddles that could matter by single points, and made 2 climbing-image elastic bands, from bent starts. No saddle's vibrations were calculated. The search allows one vacancy, within 5.3 Å of the guest, and at most one host atom on a wrong site, so it leaves out clusters of vacancies. This is diffusion through the perfect lattice, while in a real film grain boundaries are often much faster.", "definitions": "The migration barrier is the highest saddle of the lowest path found on which the guest can travel without end, over the defect's lowest form. The pair has to travel as a whole, so the vacancy must also get round the guest, or leave it and come back. A binding energy is positive where the two attract. The activation energies are the highest saddle over the lone guest on its site, with and without the cost of making the vacancy, and hold at low temperature while few guests are paired. But where a vacancy costs less than the binding energy, most guests on these sites are paired in equilibrium, so the one with equilibrium vacancies counts from the pair, and equals the migration barrier. Clusters aren't allowed for. A guest that prefers another sort of site has to pay that difference too. A removed host atom goes to a reservoir at either of two limits. Each is where the host meets that pure element (hexagonal close-packed Ru; diamond-cubic Si) or, if that comes first, where the other element's vacancies cost nothing. Each method has its own limits, which are named as in r²SCAN. These are outer bounds, which ignore antisites, the host's other compounds and any that the guest would form. A relaxation volume is by how much the defect would swell a free crystal, and directions are on the conventional cell's three axes.", "known_errors": "Against measurements, the main method's activation energies with equilibrium vacancies, taken at a pure element's chemical potential or midway between the two and not at these records' narrower limits, were 51% off on average (2.25 eV, and at worst 101% too high, for Mo in MoSi₂) for 10 cases in TiC, ZrC, NbC, NiAl, MoSi₂, TiSi₂, CoSi₂ and TiN, and 9 were too high. That misses our mark for the values. The other functionals erred alike. The cell's size and the search's limits explain a part. The rest, which wasn't tested, is probably that real samples are off stoichiometry, and diffuse by clusters of defects or along boundaries. So diffusion in a real film may be many decades faster. The barrier wasn't checked apart from the other terms. In tests, a final mesh 1.6 times as dense moved 9 barriers by 0.01 eV on average (0.4% of their size, and 0.03 eV at most), and 21 vacancies' formation energies by 0.03 eV on average (1.4% of their size, and 0.13 eV at most). Cells of twice the size moved 14 barriers by 0.09 eV on average (3.0% of their size, and 0.39 eV at most), and 12 vacancies' formation energies by 0.07 eV on average (2.3% of their size, and 0.29 eV at most). VASP in our DFT code's place moved 7 barriers by 0.01 eV on average (0.3% of their size, and 0.02 eV at most), and 4 vacancies' formation energies by 0.01 eV on average (0.3% of their size, and 0.02 eV at most). The search can miss a lower path or form. Of 53 routes that a test searched again, twice as hard and with other potentials, 4 ended with a saddle or a resting form over 0.1 eV lower, and 2 with one that much higher, by up to 23% of the barrier. Binding energies are less sure in proportion. The denser mesh moved 7 of them by 0.03 eV on average (9% of their size, and 0.06 eV at most), and the larger cells moved 10 by 0.04 eV (10%, and 0.14 eV at most).", "doubts": ["Some of these results are doubtful; see the notes after them."], "host": {"name": "CsCl-type RuSi", "structure": "CsCl type", "space_group": "Pm-3m (221)", "r²SCAN lattice constants, Å": [2.914, 2.914, 2.914], "r²SCAN bulk modulus, GPa": 279, "supercell": "108 sites, at least 12.36 Å from their images", "formation energy, eV per atom": {"r²SCAN": -0.65, "PBEsol": -0.71, "RPBE": -0.6, "optB86b-vdW": -0.59}, "r²SCAN mean Bader charges, e": {"Ru": -0.78, "Si": 0.78}, "r²SCAN chemical potentials, in eV from the pure elements'": {"Si-rich": {"Ru": -1.3, "Si": 0.0}}}, "values": {"migration barrier, eV": {"r²SCAN": 3.36, "PBEsol": 3.35, "RPBE": 3.05, "optB86b-vdW": 3.19}, "vacancy's formation energy, eV": {"against pure Ru": {"r²SCAN": 1.98, "PBEsol": 2.03, "RPBE": 1.86, "optB86b-vdW": 1.89}, "Ru-rich (where Si vacancies cost nothing)": {"PBEsol": 1.52, "RPBE": 1.13, "optB86b-vdW": 1.31}, "Si-rich": {"r²SCAN": 0.68, "PBEsol": 0.6, "RPBE": 0.66, "optB86b-vdW": 0.71}}, "activation energy with equilibrium vacancies, eV": {"Ru-rich (where Si vacancies cost nothing)": {"r²SCAN": 4.38, "PBEsol": 4.92, "RPBE": 4.2, "optB86b-vdW": 4.53}, "Si-rich": {"r²SCAN": 4.11, "PBEsol": 4.0, "RPBE": 3.73, "optB86b-vdW": 3.93}}, "binding energy of the lowest pair, eV": {"r²SCAN": -0.06, "PBEsol": -0.05, "RPBE": -0.03, "optB86b-vdW": -0.04}, "activation energy at a fixed concentration of vacancies, eV": {"r²SCAN": 3.42, "PBEsol": 3.4, "RPBE": 3.07, "optB86b-vdW": 3.22}, "r²SCAN binding energy of a pair 5.05 Å apart, partly with the quicker settings, eV": -0.2, "the path's highest hop that moves the guest": {"in which": "the guest moves 3.01 Å", "its top over the lowest pair, eV": {"r²SCAN": 2.53, "PBEsol": 2.52, "RPBE": 2.3, "optB86b-vdW": 2.44}}, "directions": "That barrier is for travel in all three dimensions."}, "rates": {"about": "Each is log₁₀ of a rate in s⁻¹, as ν exp(−E/kT) with that functional's energy. ν is 4.1 THz, the frequency in a sine-shaped well of the limiting hop's r²SCAN height, length and mass. That leaves out the entropy and the number of equivalent hops, which can add two or more decades, and an error of 0.1 eV is 0.75 decades at 400 °C.", "one pair's passages over the highest saddle": {"100 °C": {"r²SCAN": -32.8, "PBEsol": -32.7, "RPBE": -28.5, "optB86b-vdW": -30.4}, "400 °C": {"r²SCAN": -12.6, "PBEsol": -12.5, "RPBE": -10.2, "optB86b-vdW": -11.2}, "800 °C": {"r²SCAN": -3.2, "PBEsol": -3.1, "RPBE": -1.7, "optB86b-vdW": -2.4}}}, "the lowest form, in r²SCAN": {"form": "The guest is on a site of Ru, 0.09 Å from its centre. Empty site: Ru (4.0 Å from the guest).", "guest's nearest atoms' distances, Å": {"Si": [2.55, 2.55, 2.56, 2.56, 2.57, 2.57, 2.61, 2.61], "Ru": [2.95, 2.96, 2.99, 3.0, 3.03, 3.04]}, "guest's Bader charge, e": 0.79, "guest's Bader volume, Å³": 13.0, "guest's moment, μB": 0.0, "relaxation volume, Å³": 0.3, "atoms around the guest (x y z from it, Å)": "Si 1.51 1.42 1.48; Si 1.51 -1.42 1.48; Si -1.54 1.50 1.39; Si -1.54 -1.50 1.39; Si 1.41 1.49 -1.54; Si 1.41 -1.49 -1.54; Si -1.53 1.46 -1.53; Si -1.53 -1.46 -1.53; Ru -0.07 0.00 2.95; Ru 2.96 0.00 -0.09; Ru -0.07 2.99 -0.08; Ru -0.07 -2.99 -0.08; Ru -3.03 0.00 -0.09; Ru -0.07 0.00 -3.04"}, "the highest saddle, in r²SCAN": {"on a hop in which": "an atom of Ru moves 2.95 Å", "that atom's nearest atoms' distances, Å": {"Si": [2.29, 2.29, 2.33, 2.33]}, "guest's nearest atoms' distances, Å": {"Si": [2.52, 2.52, 2.53, 2.53, 2.59, 2.59, 2.61, 2.61], "Ru": [2.97, 3.02, 3.02, 3.02, 3.05, 3.16]}, "guest's Bader charge, e": 0.72, "guest's Bader volume, Å³": 13.3, "guest's moment, μB": 0.0, "relaxation volume, Å³": 7.8, "atoms around the guest (x y z from it, Å)": "Si -1.51 -1.43 1.42; Si -1.51 1.43 1.42; Si 1.48 -1.67 1.19; Si 1.48 1.67 1.19; Si -1.47 -1.46 -1.55; Si -1.47 1.46 -1.55; Si 1.45 1.49 -1.57; Si 1.45 -1.49 -1.57; Ru 2.97 0.00 -0.05; Ru -3.01 0.00 -0.11; Ru 0.00 3.02 -0.12; Ru 0.00 -3.02 -0.12; Ru -0.01 0.00 -3.05; Ru 1.44 0.00 2.81"}, "path": {"about": "Energies here are r²SCAN's with the quicker settings, over form A, which is the lowest with the final ones. These hops can be repeated without end, and each round advances the guest by 2.06 Å along [1 0 -1] on average.", "forms": {"A": {"energy, eV": 0.0, "form": "The guest is on a site of Ru, 0.09 Å from its centre. Empty site: Ru (4.0 Å from the guest)."}, "B": {"energy, eV": 0.31, "form": "The guest is on a site of Ru, 0.05 Å from its centre. Empty site: Ru (3.0 Å from the guest)."}}, "hops": [{"from": "A", "to": "B", "in which": "an atom of Ru moves 2.95 Å", "top, eV": 3.06}, {"from": "B", "to": "B", "in which": "the guest moves 3.01 Å", "top, eV": 2.4}, {"from": "B", "to": "A", "in which": "an atom of Ru moves 2.95 Å", "top, eV": 3.06}]}, "notes_on_the_results": {"doubts": ["A host atom's hop limits the path, and atoms can take wrong sites well under its top. Cycles with two host atoms on wrong sites weren't tried, so the barrier is an upper bound."]}, "run_times": ["r²SCAN relaxation of the perfect supercell, in our DFT code (108 atoms): 90 s on 16 vCPUs (Intel Xeon).", "r²SCAN single points at the full cutoff, on the fine mesh with a search for lower electronic states, and on the coarse mesh, in our DFT code, 6 runs (107 to 108 atoms): 42 to 62 s each on one H100.", "single points in PBEsol, RPBE, optB86b-vdW, in our DFT code, 4 runs (107 to 108 atoms): 10 to 18 s each on one H100.", "relaxations of a reference crystal or molecule in each functional, in our DFT code, 8 runs (1 to 8 atoms): 5 to 13 s each on 8 vCPUs (AMD EPYC).", "a search for forms and paths with the learned potential PET-OMat-S 1.0, which only proposes structures (107 atoms): 432 s on 8 vCPUs (Intel Xeon).", "a stretch of the search for the lowest path, which is many r²SCAN relaxations and elastic bands, in our DFT code (107 atoms): 77 s on one H100.", "a search for single sites' forms with the learned potential PET-OMat-S 1.0, which only proposes structures, 2 runs (107 to 108 atoms): 37 to 286 s each on 4 vCPUs (Intel Xeon).", "r²SCAN relaxations of one site, in our DFT code, 2 runs (107 to 108 atoms): 37 to 141 s each on 8 vCPUs (AMD EPYC, Intel Xeon 6975P-C)."]}